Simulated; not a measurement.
{"fragment": "N", "formula": "N", "covered_by": "CN*, 4 in the cell, or 3.9 a nm²", "face": "Ru(0001)", "about": "Part of a network of reactions for the thermal atomic layer deposition of Ru on itself. The slab was cut from the crystal at rev-vdW-DF2's lattice (a = 2.711, c = 4.276 Å), and is 6.4 Å thick, with its lowest 50% of atoms held. In rev-vdW-DF2's tests of this slab with Cl, CO and an adatom, a finer k-mesh than the energies' moved an energy of adsorption by up to 0.01 eV (0.5%), a wider cell (where the site was the same) by 0.01 eV (0.6%), and more held layers by 0.07 eV (3.3%), where the percentages are of those energies' mean size.", "method": "Plane-wave PAW DFT in our DFT code. rev-vdW-DF2 made the structures and vibrations, from starts that learned potentials proposed, and r²SCAN+rVV10, optB88-vdW and RPBE are single points on those structures. optB88-vdW is close kin to rev-vdW-DF2, so their agreement shows little. RPBE has no dispersion, so it binds large fragments too weakly, to the slab and to each other. A star marks what is adsorbed. Energies are electronic, with no zero-point energy unless they say so. PET-MAD ran with D3 dispersion. The slab is Ru64, with its lowest 32 atoms held, in a cell of 1.02 nm² by 22.5 Å, with a dipole correction. Its k-mesh is 2×2 shifted for structures and 3×3 shifted for energies, which are extrapolated from a Gaussian smearing of 0.2 eV. Each energy had a search for lower electronic states. rev-vdW-DF2's also tested for a magnet, and the other methods have spin only where it found one. In a bond or a structure the slab's atoms are marked (s) and the layer's (l), and z is from the slab's highest atom under the layer alone. Atoms count as bonded within 1.22 times the sum of their covalent radii plus 0.1 Å, and hollows of different stacking aren't told apart. Wavenumbers are with the slab held still, so by the reduced mass the stretch of a bond to one of its atoms is too low, by up to about half where that atom is much the lighter. The layer is held still too, so the stretch of a heavy atom's bond to one of its light atoms can be several times too low. The layer's copies are spectators, and whatever the equation names is added to them. Every structure has that same count, which stay whole on the slab but are arranged anew, and its energy is taken against the layer alone, as its own search arranged it, which needn't be the lowest way. What is added can squeeze the spectators into the rest of a small cell, which can cost more than on a wide face at this coverage. Only a metal atom that is added, bare or in a complex, may bond to spectators, and not if one of its ligands is their like. Any other bond to one counts as another species, and so as another step. Whether such a layer would form, or last at a process's temperature, isn't tested here.", "the_layer_alone_in_rev-vdW-DF2": {"copies_by_their_bonds": {"C to 3 Ru; N to 2 Ru": 4}}, "known_errors": ["Against 9 binding energies of H, O and small molecules on Ru, Rh and Ir, derived from measurements, the mean absolute error was 0.33 eV (29% of the mean size) in rev-vdW-DF2, 0.49 (43%) in r²SCAN+rVV10, 0.33 (29%) in optB88-vdW and 0.29 (25%) in RPBE. In rev-vdW-DF2, all of them were too strong. RPBE's error is mostly that of NH₃ and two alkanes, which it binds too weakly or not at all. In rev-vdW-DF2, 7 differences between them of over 0.2 eV (0.61 on average) were 25% off, and 100% had the right sign. So rev-vdW-DF2 missed our pass mark (0.2 eV and 25%, with differences under 50% off and 85% right in sign). Trends between faces are barely tested. No measured case had a halogen, a precursor or a large ligand, or was on Mo or a compound.", "That check is of clean faces. Among spectators only two values were checked, water's binding among O on Ru and CO's barrier to burning among O on Rh (with 0.44 of a layer, against the measured 0.5), and the mean absolute error was 0.18 eV (20% of the mean size) in rev-vdW-DF2, 0.33 (37%) in r²SCAN+rVV10, 0.18 (21%) in optB88-vdW and 0.27 (30%) in RPBE. These are too few for a pass.", "A lower arrangement may exist. A fragment that is no step's reactant has seldom had such a start.", "Of 161 random states and tops on covered faces, a search twice as long from another seed found one lower by over 0.1 eV for 29 (18%), by 1.12 eV at most, and only a higher one for 25. It found one for 1 of the 2 that had none.", "In 14 random cases with no spin in the narrower cells, VASP's r²SCAN+rVV10 gave the saddles' heights over their two ends within 0.008 eV of this program's on average (1.0% of their mean size), and 0.04 eV at worst."], "search": "The learned potential PET-MAD relaxed 56 starts, and then 32 changes to the lowest. Another learned potential relaxed the lowest again. DFT relaxed 5 of the proposed structures.", "reaction": "NH3(g) → N* + 1.5 H2(g)", "its_energy_eV": {"covered": {"rev-vdW-DF2": 0.07, "r²SCAN+rVV10": 0.09, "optB88-vdW": 0.05, "RPBE": 0.53, "range": "0.48 eV, 259% of their mean size (0.04 eV without RPBE)", "signs": "agree"}, "clean": {"rev-vdW-DF2": -0.37, "r²SCAN+rVV10": -0.38, "optB88-vdW": -0.38, "RPBE": 0.05}}, "rise_from_the_clean_face_eV": {"rev-vdW-DF2": 0.44, "r²SCAN+rVV10": 0.47, "optB88-vdW": 0.43, "RPBE": 0.48, "range": "0.05 eV, 11% of their mean size (0.04 eV without RPBE)", "signs": "agree"}, "in_rev-vdW-DF2": {"bonded": "N to 3 Ru", "bonded_on_the_clean_face": "N to 3 Ru", "bonds_to_the_slab_Å": {"N1–Ru(s)": [1.88, 1.9, 1.97]}, "bader_charge_e": -0.81, "work_function_eV": {"the_layer_alone": 6.03, "with_it": 6.12}, "wavenumbers_cm-1": "459 514 578", "to_the_nearest_spectators_Å": ["N1–C(l) 3.00", "N1–N(l) 3.45", "N1–N(l) 3.90"], "structure_Å": "N1 0.00 0.00 1.01; Ru(s) -1.50 -0.84 0.06; Ru(s) -0.08 1.60 -0.01; Ru(s) 1.35 -0.84 0.00; C(l) -2.95 0.30 1.46; N(l) 1.21 -3.10 1.92; N(l) -0.07 3.80 1.89"}, "run_times": ["a search for a fragment's layers with the learned potential PET-MAD (92 atoms): 2,597 s on 16 vCPUs (AMD EPYC).", "anneals by molecular dynamics, and relaxations with a learned potential, and not DFT (72 atoms): 76 s on one shared H100.", "relaxations with a learned potential, and not DFT, 2 runs (72 to 73 atoms): 1 to 2 s each on one shared H100.", "rev-vdW-DF2 relaxation of a slab in our DFT code, 9 runs (72 to 73 atoms): 41 to 210 s each on 16 vCPUs (AMD EPYC, Intel Xeon).", "rev-vdW-DF2 single point on a slab in our DFT code, with a search for lower electronic states, 3 runs (72 to 73 atoms): 35 to 340 s each on 16 vCPUs (AMD EPYC, Intel Xeon).", "a search for a fragment's poses with the learned potential PET-MAD (65 atoms): 30 s on 16 vCPUs (AMD EPYC).", "a search for a fragment's poses among spectators with the learned potential PET-MAD (73 atoms): 179 s on 16 vCPUs (AMD EPYC).", "r²SCAN+rVV10 single point on a slab in our DFT code, with a search for lower electronic states, 2 runs (72 to 73 atoms): 113 to 434 s each on 16 vCPUs (AMD EPYC, Intel Xeon).", "optB88-vdW single point on a slab in our DFT code, with a search for lower electronic states, 2 runs (72 to 73 atoms): 53 to 60 s each on 16 vCPUs (AMD EPYC).", "RPBE single point on a slab in our DFT code, with a search for lower electronic states, 2 runs (72 to 73 atoms): 32 to 45 s each on 16 vCPUs (AMD EPYC).", "rev-vdW-DF2 force constants of an adsorbate by finite differences in our DFT code (73 atoms): 155 s on 16 vCPUs (Intel Xeon)."]}